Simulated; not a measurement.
{"formula": "GaAlSb2", "space_group": "I-42d", "property": "point defect", "of": {"defect": "interstitial H"}, "method": {"name": "r²SCAN+rVV10 supercell at one k-point, searched from several starting structures in PBEsol, corrected for its size, and set against HSE06's band edges", "program": "VASP 6.6.1, with our DFT code for the band edges and the permittivity, and pydefect 0.10.1 for the correction", "known_error": "Hydrogen's levels were 0.07 eV from measured ones on average in eight semiconductors; formation energies were 0.5 eV off for Schottky and Frenkel pairs, nearly all in halides, and a like calculation of neutral oxygen vacancies was 0.8 eV off."}, "notes": ["Charges from +1 to −1 were calculated, in a supercell of 48 atoms whose images lie 11.5 Å apart. There, at one mean-value k-point, away from Γ, VASP relaxed ten defect structures with PBEsol, and then, with r²SCAN+rVV10, the best at each charge that the defect held. A relaxation stops, often at its first step in the second functional, once it is predicted to gain under 4 meV more in the first or 8 meV in the second, and that gain is counted. One that runs out of steps may have up to 50 meV left. The size correction (after Kumagai and Oba) uses a static permittivity of 13.4 to 13.5 by axis.", "H₂ is taken as no richer than at 1000 K and 1 bar, and all else is at 0 K.", "Only its likeliest places were calculated, so a lower one may have been missed. Only the nearest neighbours are listed, so longer bonds may be left out.", "The remaining notes are on the crystal's structure and ground state.", "Without spin–orbit coupling, a narrow gap in r²SCAN+rVV10 of a compound of Sb, Te, Hg or Tl can be too wide as well as too narrow.", "With spin–orbit coupling a gap in r²SCAN+rVV10 is usually too narrow, so it needn't be nearer the real one than the gap without."], "structure": {"cell": {"a": 6.141, "c": 12.228}, "sites": [["Ga", "4a", 0, 0, 0], ["Al", "4b", 0, 0, 0.5], ["Sb", "8d", 0.2476, 0.25, 0.125]], "relaxed_in": "r²SCAN+rVV10", "starting_structure": "a calculated one from the Alexandria database"}, "values": {"host_band_gap_eV": 1.42, "stable_charges": [1, -1], "transition_levels": [{"charges": "+1/-1", "above_valence_band_eV": 0.38, "below_conduction_band_eV": 1.03}], "formation_energy_with_fermi_level_at_valence_band_top_eV": {"+1": 1.53, "-1": 2.29}, "formation_energy_with_fermi_level_in_mid_gap_eV": 1.58, "growth_for_these_energies": {"favours_the_defect": "most", "chemical_potentials_from_elements_at_0_K_eV": {"H": -0.71}, "in_equilibrium_with": ["H₂ gas at 1000 K and 1 bar"]}}, "ground_state": {"method": "r²SCAN+rVV10", "program": "our DFT code", "energy_above_hull_meV_per_atom": 3, "magnetic_order": "none"}, "notes_on_the_results": {"notes": ["Aligned by the mean electrostatic potential, HSE06's valence-band top lies 0.17 eV below r²SCAN+rVV10's, and its conduction-band bottom 0.16 eV above r²SCAN+rVV10's, whose gap is 1.08 eV with the supercell's settings. These values leave out spin–orbit coupling, which narrows the ground state's gap by 0.21 eV. Unless it is said below, a deep level stays put while those edges move, so its depth changes by that edge's shift.", "The level (+1/−1) takes more than one electron at once (negative U), and there the charge 0 lies 0.36 eV higher by a hydrogen-like estimate.", "At a charge of +1, it has 1 Sb at 1.78 Å and 1 Ga at 1.81 Å. At a charge of −1, it has 2 Al at 1.78 to 1.85 Å."]}, "run_times": {"this_property": ["Our DFT code, r²SCAN single point, 2 runs (8 atoms): 7 s (36 k-points) and 7 s (200 k-points) on 4 vCPUs (AMD EPYC).", "Our DFT code, r²SCAN single point with band energies, 3 runs (8 atoms): from 7 s (75 k-points, bands at 4 k-points) to 10 s (36 k-points, bands at 49 k-points) on 4 vCPUs (AMD EPYC), summing to 25 s.", "Our DFT code, HSE06 single point with band energies (8 atoms, 75 k-points, bands at 5 k-points): 89 s on 16 vCPUs (AMD EPYC).", "Our DFT code, r²SCAN DFPT Γ-point phonons, permittivity and Born charges with their ground state (8 atoms, 5×5×5 k-mesh, 9×9×9 k-mesh for the density and further k-points of its own for the field's response): 80 s on 16 vCPUs (AMD EPYC).", "pydefect, finite-size charge corrections, 10 runs: 2 to 3 s each on 4 vCPUs, summing to 22 s.", "Its runs, timed or not, include those on the perfect crystal, and any on an element, but not those behind its hull of competing phases."]}}